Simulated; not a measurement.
{"formula": "ScI3", "space_group": "R-3", "property": "lattice thermal conductivity", "of": {"temperature_K": 300}, "method": {"name": "the phonons' Boltzmann equation with three-phonon, four-phonon and isotope scattering, and wave-like tunnelling between branches, on forces from r²SCAN+rVV10", "program": "The DFT code, phono3py 4.13 and FourPhonon 1.3, with our own scripts for the force constants", "known_error": "In our test of r²SCAN+rVV10 near 300 K on 14 crystals of layers or chains, and none of molecules, it was typically a factor of 1.4 from the measured value, and mostly too high."}, "notes": ["The conductivity is a mean over directions, for the perfect lattice as it is at 0 K, whether or not that survives to this temperature.", "The force constants were fitted to the forces in 170 randomly displaced supercells, with Born charges found by perturbation theory with r²SCAN.", "Across weak bonds the value is the least sure: in three layered crystals, other random supercells moved it by 11 to 24%, and the ratio of the best direction to the worst by up to 37%.", "The strongest bonds set the cubic forces' share, which says little of a loosely held atom.", "The carriers' medians are weighted by the heat that each mode carries, and that of the free path needn't be the product of the other two. These medians follow whichever modes still carry the heat, so more scattering can raise them.", "The carriers' speed along a direction is only its part that way, and the figures that name no direction are of the mean.", "Branches are counted from the lowest at each wavevector.", "The phonons' mesh has 1,089 wavevectors, and a listed mode's share of the heat is that of all its equivalent wavevectors together. The modes nearest Γ also stand for the longer waves that the mesh misses, so their shares, and those of the lowest frequencies, depend on the mesh.", "Tunnelling between branches is in the conductivity, and is left out of the shares of the heat and of the medians.", "Wavevectors q are in the reciprocal axes of the conventional cell.", "The values leave out spin–orbit coupling.", "The remaining notes are on the crystal's structure and ground state.", "The gap of a halide in r²SCAN+rVV10 is typically 25 to 35% too narrow, by our tests.", "With spin–orbit coupling a gap in r²SCAN+rVV10 is usually too narrow, so it needn't be nearer the real one than the gap without."], "caution": "Some of these results are doubtful; see the notes after them.", "values": {"conductivity_W_per_m_K": 1.2, "conductivity_by_axis_W_per_m_K": {"a": 1.6, "b": 1.6, "c": 0.52}, "isotopically_pure_conductivity_W_per_m_K": 1.2, "conductivity_in_100_nm_grains_W_per_m_K": 0.99, "conductivity_by_axis_within_one_100_nm_grain_W_per_m_K": {"a": 1.3, "b": 1.3, "c": 0.41}, "frequency_below_which_heat_is_carried_in_100_nm_grains_cm-1": {"50%": 34, "90%": 81}, "percent_of_heat_by_the_lowest_three_branches_in_100_nm_grains": 65, "lattice_thermal_diffusivity_mm2_per_s": 1.2, "isochoric_heat_capacity_MJ_per_m3_K": 1.06, "heat_carriers": {"median_free_path_nm": 15, "median_speed_km_per_s": 1.3, "median_lifetime_ps": 11, "percent_of_heat_capacity_that_carries_half_the_heat": 2.6}, "heat_carriers_along_the_best_direction": {"median_speed_km_per_s": 1.1, "median_lifetime_ps": 11, "percent_of_heat_capacity_that_carries_half_the_heat": 1.9}, "heat_carriers_along_the_worst_direction": {"median_speed_km_per_s": 1.0, "median_lifetime_ps": 16, "percent_of_heat_capacity_that_carries_half_the_heat": 0.57}, "frequency_below_which_heat_is_carried_cm-1": {"50%": 30, "90%": 75}, "percent_of_heat_by_frequency_cm-1": {"0 to 20": 29, "20 to 40": 38, "40 to 60": 13, "60 to 80": 12, "80 to 100": 2, "100 to 120": 0, "120 to 140": 0, "140 to 160": 0, "160 to 180": 0, "180 to 200": 1, "over 200": 5}, "percent_of_heat_by_branch": {"1": 19, "2": 25, "3": 28, "4": 1, "5": 3, "6": 2, "7 to 24": 23}, "modes_that_carry_the_most_heat": [{"branch": 3, "at": "q = (1/11, 0, 0)", "equivalent_wavevectors": 6, "frequency_cm-1": 14, "speed_km_per_s": 2.7, "lifetime_ps": 64, "percent_of_heat": 5.2}, {"branch": 2, "at": "q = (1/11, 0, 0)", "equivalent_wavevectors": 6, "frequency_cm-1": 8, "speed_km_per_s": 1.6, "lifetime_ps": 92, "percent_of_heat": 2.7}, {"branch": 3, "at": "q = (0, 1/11, 1/3)", "equivalent_wavevectors": 6, "frequency_cm-1": 16, "speed_km_per_s": 2.3, "lifetime_ps": 30, "percent_of_heat": 1.7}, {"branch": 3, "at": "q = (1/11, 0, 1/3)", "equivalent_wavevectors": 6, "frequency_cm-1": 16, "speed_km_per_s": 2.3, "lifetime_ps": 30, "percent_of_heat": 1.7}, {"branch": 1, "at": "q = (1/11, 0, 0)", "equivalent_wavevectors": 6, "frequency_cm-1": 6, "speed_km_per_s": 1.2, "lifetime_ps": 82, "percent_of_heat": 1.3}, {"branch": 3, "at": "q = (1/11, 1/11, 0)", "equivalent_wavevectors": 6, "frequency_cm-1": 23, "speed_km_per_s": 2.5, "lifetime_ps": 23, "percent_of_heat": 1.2}, {"branch": 1, "at": "q = (1/11, 0, 1/3)", "equivalent_wavevectors": 6, "frequency_cm-1": 10, "speed_km_per_s": 1.5, "lifetime_ps": 46, "percent_of_heat": 1.2}, {"branch": 1, "at": "q = (0, 1/11, 1/3)", "equivalent_wavevectors": 6, "frequency_cm-1": 10, "speed_km_per_s": 1.5, "lifetime_ps": 47, "percent_of_heat": 1.1}], "heat_capacity_weighted_anharmonic_linewidth_percent_of_frequency": 2.1, "cubic_forces_at_classical_thermal_displacements_percent_of_harmonic": 20, "four_phonon_percent_of_heat_carrying_phonons_scattering": 12, "tunnelling_percent_of_conductivity": 6}, "structure": {"cell": {"a": 7.173, "c": 20.402}, "sites": [["Sc", "6c", 0, 0, 0.1664], ["I", "18f", 0.0007, 0.3459, 0.4182]], "relaxed_in": "r²SCAN+rVV10", "starting_structure": "a calculated one from the Materials Cloud three-dimensional crystals database, as copied in the data set Massive Atomic Diversity"}, "ground_state": {"method": "r²SCAN+rVV10", "program": "dft", "energy_above_hull_meV_per_atom": 0, "magnetic_order": "none"}, "notes_on_the_results": {"notes": ["The conductivity would be 14% higher without four-phonon scattering, and 3% lower in the relaxation-time approximation.", "Our own correction for the longest sound waves, which phono3py's mesh samples poorly, gives 8% of the conductivity.", "The grains' walls are taken to scatter every phonon. The conductivity in grains includes 0.07 W/(m K) of tunnelling, which was calculated again with the walls' scattering added to the modes' widths. The values by axis within one grain include tunnelling.", "Tunnelling isn't calculated again for the mean values without four-phonon scattering and with one isotope of each element, but is held at 0.07 W/(m K).", "By the fitted force constants, the lowest optical mode at Γ is 45 cm⁻¹, with 100% of its kinetic energy on I; and the lowest mode of the waves that double the cell, at q = (0, 0, 3/2), is 19 cm⁻¹, moving the atoms mostly perpendicular to c, with 89% of its kinetic energy on I and 11% on Sc. Under 40 cm⁻¹ the fit can be off by tens of cm⁻¹, and can hide a weak instability. A mode can be low because its atoms are heavy, so these shares needn't show which atom is held most loosely.", "A separate calculation of its harmonic spectrum, by frozen waves, found no imaginary mode at its own wavevectors."]}, "run_times": {"this_property": ["Drawing of randomly displaced supercells: 1 s on 4 vCPUs (AMD EPYC).", "r²SCAN+rVV10 single point, 128 runs: from 11 s (32 atoms, 2 k-points) to 28 s (40 atoms, 2 k-points) on 4 vCPUs (AMD EPYC), summing to 39 min.", "r²SCAN+rVV10 single point, 46 runs: from 7 s (24 atoms, 9 k-points) to 17 s (40 atoms, 2×2×2 k-mesh) on 16 vCPUs (AMD EPYC), summing to 8.0 min.", "r²SCAN DFPT permittivity and Born charges with their ground state (8 atoms, 4×4×4 k-mesh, further k-points of its own for the field's response): 17 s on 16 vCPUs (AMD EPYC).", "phono3py and FourPhonon, phonon Boltzmann transport with three-phonon scattering and randomly sampled four-phonon processes, after a fit of force constants to given forces (8 atoms, 1,089 three-phonon q-points): 2.3 min on 16 vCPUs (AMD EPYC).", "Together these used 5.4 vCPU-hours."]}}